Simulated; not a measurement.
{"material": "V(110) on ZrO₂(001) (baddeleyite structure)", "family": "metal films on oxides and halides", "design": {"metal": "V(110)", "substrate": "ZrO2(001)"}, "interface": "V(110) on ZrO₂(001) (baddeleyite structure)", "metal_structure": "bcc", "model": "A clean film on a clean face, at 0 K. It is strained to a common cell with at least six of its atoms to a layer, and never to a smaller one or a multiple of that, even where the two lattices match, so it usually meets the face at many different sites. The work of adhesion is the work to part them, or twice the metal's surface energy if that is less. The contact angle follows from it by the Young–Dupré equation.", "method": "r²SCAN+rVV10 with PAW at 450 eV, in the DFT code. The learned potential PET-MAD searched for the face's reconstruction and the film's placing, and DFT relaxed the lowest that it found, with the ceramic's lower half held and the film's outer layers rigid. There is no dipole correction. Each material's crystal and surface energy, and an insulator's band edges, were calculated once beforehand, and aren't among this design's timed runs.", "check_against_measurements": {"summary": "The work of adhesion was compared with published wetting, mostly read at second hand (Harding 1970, Ogino 1973, Li 1992, Gladkikh 2015, and others). Nearly all is of liquid drops, whose works were divided by 0.78, the median ratio of the liquids' measured tensions to the calculated surface energies. On 46 pairs, changes were 0.73 J/m² off, against 0.84 for predicting none, but changes of substrate alone were no better than predicting none, and Fe, Co and Ni on silica came out about 1 J/m² too low. So the least change is supported only for a change of metal. A single contact angle, fitted to all pairs, does better, at 0.60. Pairs that reacted in the laboratory were left out, though some are allowed here, such as Ti on MgO. The angle was not scored, and the height and the barrier are unchecked. Three pairs that were found later, on Y₂O₃ and BaTiO₃, were missed by 0.4 to 0.6 J/m², and leave those figures nearly as they are. Only 16 of the listed crystals were compared, so the rest are unchecked, as are films of Sb, Bi and compounds.", "properties": {"work of adhesion": {"bar": "missed, with an error in a change of 0.73 J/m² where at most 0.45 was allowed, and 73% of signs right where 80% were needed", "least_change_taken_as_resolved": "0.8 J/m²"}}, "failed": {"a work of adhesion's change between two substrates": "an error in a change of 0.68 J/m², against a bar of 0.45 and 0.60 for predicting no change"}}, "warnings": ["A barrier below about 1 eV may be no barrier at all, since r²SCAN's Fermi level stops near its own conduction edge, which lies up to 0.8 eV below HSE06's."], "work_of_adhesion_J_per_m2": 2.91, "work_to_part_J_per_m2": 2.91, "work_to_part_before_sides_relax_J_per_m2": 4.24, "work_to_part_by_PET_MAD_J_per_m2": 2.65, "given_back_as_sides_relax_J_per_m2": {"film": 0.19, "ceramic": 1.14}, "contact_angle_degrees": 90, "metal_surface_energy_J_per_m2": 2.92, "ceramic_surface_energy_mean_of_both_faces_J_per_m2": 1.85, "first_layer_above_highest_ceramic_atom_angstrom": 1.23, "first_layer_to_nearest_ceramic_atom": {"V–O": {"least_angstrom": 1.98, "mean_angstrom": 2.08, "film_atoms": 9, "film_atoms_near_the_least": 9, "near_means_within_angstrom": 0.35}, "V–Zr": {"least_angstrom": 2.73, "mean_angstrom": 3.01, "film_atoms": 9, "film_atoms_near_the_least": 6, "near_means_within_angstrom": 0.35}}, "in_the_top_angstrom_of_a_cell_of_the_bare_face": "2 O and 1 Zr", "area_angstrom2": 53.7, "film_principal_strains": [0.0068, -0.0538], "angle_as_laid_between_film_shortest_in_plane_bond_and_face_shortest_repeat_degrees": 45.6, "k_mesh": [4, 4, 1], "electron_barrier_with_HSE06_edges_eV": 0.92, "ceramic_HSE06_gap_on_its_mesh_eV": 5.23, "barrier_range_over_the_middle_atoms_eV": 0.48, "barrier_definition": "The bulk's HSE06 conduction edge, lined up on the electrostatic potential at the slab's middle atoms, less the slab's r²SCAN+rVV10 Fermi level. The range is the span of those atoms' line-ups. That span is between single sites of a thin, relaxed slab, and isn't the mean's error. In 173 test designs the innermost atoms alone moved the mean by at most about 0.25 eV.", "bulk_HSE06_and_r2SCAN_edges_seconds_on_16_CPUs": 103, "crystals": ["ZrO₂ is indexed in P21/c, with a = 5.131 Å, b = 5.232 Å, c = 5.290 Å, β = 99.2°, as DFT relaxed it."], "structure_relaxed_by_PET_MAD": {"cell_angstrom": [[5.131, 5.232, 0.0], [-5.131, 5.232, 0.0], [0.0, 0.0, 29.025]], "elements": ["O", "O", "O", "O", "Zr", "Zr", "Zr", "Zr", "O", "O", "O", "O", "O", "O", "O", "O", "Zr", "Zr", "Zr", "Zr", "O", "O", "O", "O", "O", "O", "O", "O", "Zr", "Zr", "Zr", "Zr", "O", "O", "O", "O", "O", "O", "O", "O", "Zr", "Zr", "Zr", "Zr", "O", "O", "O", "O", "V", "V", "V", "V", "V", "V", "V", "V", "V", "V", "V", "V", "V", "V", "V", "V", "V", "V", "V", "V", "V", "V", "V", "V", "V", "V", "V", "V", "V", "V", "V", "V", "V", "V", "V", "V"], "positions_angstrom": [[-3.629, 6.755, 5.5], [1.502, 6.755, 5.5], [3.831, 4.196, 5.853], [-1.3, 4.196, 5.853], [-4.851, 5.473, 6.418], [0.28, 5.473, 6.418], [2.656, 2.786, 6.655], [-2.474, 2.786, 6.655], [-0.965, 6.784, 7.164], [-0.965, 1.551, 7.164], [1.073, 3.913, 7.59], [1.073, 9.145, 7.59], [-3.7, 6.456, 8.071], [1.43, 6.456, 8.071], [3.413, 3.55, 8.598], [-1.718, 3.55, 8.598], [-0.045, 7.626, 9.004], [-0.045, 2.394, 9.004], [2.214, 4.996, 9.369], [-2.917, 4.996, 9.369], [-1.259, 6.177, 9.763], [3.872, 6.177, 9.763], [0.624, 3.881, 10.402], [0.624, 9.114, 10.402], [1.094, 1.335, 10.693], [1.087, 6.554, 10.723], [3.018, 4.249, 11.231], [-2.134, 4.249, 11.298], [-0.498, 5.466, 11.642], [4.662, 5.442, 11.626], [1.78, 2.852, 12.008], [1.768, 8.042, 12.056], [-1.724, 6.875, 12.476], [3.377, 6.764, 12.553], [0.205, 3.93, 13.018], [0.234, 9.19, 13.01], [0.702, 1.315, 13.306], [0.636, 6.548, 13.392], [2.664, 3.76, 13.857], [-2.553, 3.507, 13.95], [-0.914, 7.734, 14.315], [-0.828, 2.419, 14.275], [1.286, 5.005, 14.623], [-3.677, 5.052, 14.563], [-2.14, 6.287, 15.166], [3.181, 6.433, 15.682], [-0.024, 9.132, 15.763], [-0.477, 4.056, 15.581], [0.179, 7.556, 17.138], [-1.075, 5.48, 16.852], [3.073, 8.266, 16.958], [-1.604, 9.308, 17.055], [-2.853, 7.049, 16.878], [1.148, 9.88, 17.245], [1.937, 5.952, 17.163], [-4.444, 8.834, 17.108], [-0.437, 11.698, 17.102], [1.576, 7.934, 19.229], [0.396, 5.607, 19.224], [-0.725, 3.307, 19.173], [-0.162, 9.653, 19.246], [-1.317, 7.338, 19.183], [-2.395, 5.054, 19.195], [-1.846, 11.438, 19.219], [-2.985, 9.104, 19.231], [-4.126, 6.78, 19.246], [0.14, 7.652, 21.421], [-1.0, 5.327, 21.421], [2.99, 8.234, 21.421], [-1.57, 9.397, 21.421], [-2.71, 7.071, 21.421], [1.28, 9.978, 21.421], [1.85, 5.908, 21.421], [-4.421, 8.815, 21.421], [-0.43, 11.722, 21.421], [1.565, 7.943, 23.525], [0.425, 5.618, 23.525], [-0.715, 3.292, 23.525], [-0.145, 9.687, 23.525], [-1.285, 7.362, 23.525], [-2.425, 5.036, 23.525], [-1.855, 11.432, 23.525], [-2.995, 9.106, 23.525], [-4.136, 6.78, 23.525]]}, "structure_relaxed_by_DFT": {"cell_angstrom": [[5.131, 5.232, 0.0], [-5.131, 5.232, 0.0], [0.0, 0.0, 29.025]], "elements": ["O", "O", "O", "O", "Zr", "Zr", "Zr", "Zr", "O", "O", "O", "O", "O", "O", "O", "O", "Zr", "Zr", "Zr", "Zr", "O", "O", "O", "O", "O", "O", "O", "O", "Zr", "Zr", "Zr", "Zr", "O", "O", "O", "O", "O", "O", "O", "O", "Zr", "Zr", "Zr", "Zr", "O", "O", "O", "O", "V", "V", "V", "V", "V", "V", "V", "V", "V", "V", "V", "V", "V", "V", "V", "V", "V", "V", "V", "V", "V", "V", "V", "V", "V", "V", "V", "V", "V", "V", "V", "V", "V", "V", "V", "V"], "positions_angstrom": [[-3.629, 6.755, 5.5], [1.502, 6.755, 5.5], [3.831, 4.196, 5.853], [-1.3, 4.196, 5.853], [-4.851, 5.473, 6.418], [0.28, 5.473, 6.418], [2.656, 2.786, 6.655], [-2.474, 2.786, 6.655], [-0.965, 6.784, 7.164], [-0.965, 1.551, 7.164], [1.073, 3.913, 7.59], [1.073, 9.145, 7.59], [-3.7, 6.456, 8.071], [1.43, 6.456, 8.071], [3.413, 3.55, 8.598], [-1.718, 3.55, 8.598], [-0.045, 7.626, 9.004], [-0.045, 2.394, 9.004], [2.214, 4.996, 9.369], [-2.917, 4.996, 9.369], [-1.259, 6.177, 9.763], [3.872, 6.177, 9.763], [0.624, 3.881, 10.402], [0.624, 9.114, 10.402], [1.088, 1.337, 10.67], [1.077, 6.563, 10.704], [3.028, 4.248, 11.208], [-2.126, 4.253, 11.254], [-0.508, 5.486, 11.661], [4.656, 5.457, 11.642], [1.793, 2.855, 12.018], [1.761, 8.071, 12.064], [-1.736, 6.873, 12.482], [3.344, 6.756, 12.534], [0.244, 3.993, 12.983], [0.233, 9.23, 13.014], [0.686, 1.354, 13.282], [0.623, 6.624, 13.386], [2.669, 3.766, 13.844], [-2.518, 3.594, 13.883], [-0.89, 7.807, 14.378], [-0.826, 2.465, 14.248], [1.375, 5.114, 14.566], [-3.656, 5.101, 14.569], [-2.068, 6.277, 15.135], [3.063, 6.556, 15.568], [-0.167, 9.467, 15.797], [-0.352, 4.086, 15.506], [0.186, 7.627, 17.128], [-0.942, 5.463, 16.831], [3.073, 8.231, 16.956], [-1.658, 9.247, 17.127], [-2.784, 6.936, 16.897], [1.262, 9.826, 17.261], [1.923, 5.943, 17.112], [-4.382, 8.713, 17.034], [-0.421, 11.561, 16.932], [1.618, 7.863, 19.225], [0.43, 5.543, 19.194], [-0.674, 3.229, 19.132], [-0.143, 9.613, 19.274], [-1.271, 7.279, 19.195], [-2.352, 5.002, 19.19], [-1.823, 11.376, 19.202], [-2.996, 9.029, 19.223], [-4.123, 6.713, 19.196], [0.164, 7.588, 21.353], [-0.976, 5.263, 21.353], [3.014, 8.17, 21.353], [-1.546, 9.332, 21.353], [-2.686, 7.007, 21.353], [1.304, 9.914, 21.353], [1.874, 5.844, 21.353], [-4.396, 8.751, 21.353], [-0.406, 11.658, 21.353], [1.589, 7.879, 23.457], [0.449, 5.554, 23.457], [-0.691, 3.228, 23.457], [-0.121, 9.623, 23.457], [-1.261, 7.298, 23.457], [-2.401, 4.972, 23.457], [-1.831, 11.367, 23.457], [-2.971, 9.042, 23.457], [-4.112, 6.716, 23.457]]}, "notes_on_the_results": {"warnings": ["The ceramic's top, from which the height is taken, is at its highest O, and 0.25 Å above the bare face's. Of the atoms in its outer 1 Å, 2 of 4 O have risen by 0.25 to 0.36 Å. The rest have kept their heights within 0.1 Å."]}, "run_times": ["search of a film's placings with PET-MAD (84 atoms): 76 s on 16 vCPUs (AMD EPYC).", "r²SCAN+rVV10 relaxation of a slab, 5 runs (36 to 84 atoms): 41 to 383 s each on 16 vCPUs (AMD EPYC, Intel Xeon).", "r²SCAN+rVV10 levels of a slab (84 atoms): 65 s on 16 vCPUs (AMD EPYC)."]}